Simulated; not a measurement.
{"formula": "Cs3Au3Tl", "space_group": "C2/m", "property": "relaxed structure and formation energy", "method": {"name": "r²SCAN", "program": "our DFT code", "known_error": "On alloys and other crystals with few anions or none in our tests, it missed measured formation enthalpies by 0.05 eV per atom and volumes by 1.5% on average. Its competing phases and elements may have used any of our builds. Put on one zero, their energies agreed within 0.13 meV per atom in nine of ten, but about one magnetic run in fifty ended in another state."}, "notes": ["The values with spin–orbit coupling rest on a further run, with no atom moved. All the others leave it out. In our tests on six compounds, our DFT code and VASP differed by 0.01 eV per atom on average in the coupling's effect on the formation energy.", "The hull is built from a list of measured and predicted phases of these elements, in the same method. Most of those were relaxed by a learned potential and then loosely by DFT, which in a few left the potential's cell as it was.", "In our tests the cohesive energies of 22 transition metals missed by 0.4 eV per atom on average, and a compound carries its elements' errors in proportion.", "Without spin–orbit coupling, which lowers free atoms of Tl, Pb, Bi and Po, the cohesive energy is too high.", "The states at the Fermi level are averaged over about 0.1 eV.", "A label such as Cs1 counts that element's sites, in the structure's order.", "The formation energy is relative to bcc Cs, fcc Au and hcp Tl.", "Our list of phases has no other structure of this formula, so none was compared."], "structure": {"cell": {"a": 12.87, "b": 5.13, "c": 17.064, "beta": 111.21}, "sites": [["Cs", "4i", 0.0149, 0, 0.2654], ["Cs", "4i", 0.1783, 0, 0.574], ["Cs", "4i", 0.3571, 0, 0.8659], ["Au", "4i", 0.092, 0, 0.9741], ["Au", "4i", 0.323, 0, 0.2665], ["Au", "4i", 0.4807, 0, 0.5792], ["Tl", "4i", 0.3272, 0, 0.0819]], "relaxed_in": "r²SCAN", "before_relaxation": {"source": "a calculated one from the Alexandria database", "space_group": "C2/m", "cell": {"a": 13.102, "b": 5.14, "c": 17.534, "beta": 111.76}, "sites": [["Cs", "4i", 0.0136, 0, 0.2671], ["Cs", "4i", 0.1782, 0, 0.5745], ["Cs", "4i", 0.3581, 0, 0.8682], ["Au", "4i", 0.0902, 0, 0.9724], ["Au", "4i", 0.3204, 0, 0.2678], ["Au", "4i", 0.4783, 0, 0.5784], ["Tl", "4i", 0.3265, 0, 0.0825]]}}, "values": {"formation_energy_eV_per_atom": -0.305, "energy_above_hull_meV_per_atom": 30, "cohesive_energy_eV_per_atom": 2.36, "band_gap_eV": 0.0, "states_at_fermi_level_per_eV_per_atom": 0.27, "unenhanced_sommerfeld_coefficient_mJ_per_K2_per_mol_of_atoms": 0.64, "density_g_per_cm3": 7.55, "volume_Å3_per_atom": 37.51, "magnetic_order": "none", "formation_energy_with_spin_orbit_eV_per_atom": -0.277, "band_gap_with_spin_orbit_eV": 0.0, "states_at_fermi_level_with_spin_orbit_per_eV_per_atom": 0.25, "dimensions_of_bonding": 3, "is_polar": false, "nearest_neighbours_Å": {"Au–Au": 2.81, "Au–Tl": 2.92, "Cs–Au": 3.57}, "neighbours": {"Cs1": "6 Au at 3.57 to 3.96 Å, 2 Tl at 4.09 Å and 6 Cs at 4.12 to 4.67 Å", "Cs2": "7 Au at 3.63 to 3.86 Å and 7 Cs at 4.31 to 4.67 Å", "Cs3": "6 Au (2 at 3.63, 2 at 3.64 and 2 at 3.88 Å), 4 Tl (2 at 3.81, 1 at 3.83 and 1 at 3.84 Å) and 2 Cs at 4.12 Å", "Au1": "1 Au at 2.81 Å, 3 Tl (1 at 2.92 and 2 at 3.05 Å) and 5 Cs (2 at 3.63, 1 at 3.81 and 2 at 3.88 Å)", "Au2": "1 Au at 2.92 Å, 1 Tl at 3.17 Å (Au–Au–Tl 125°) and 7 Cs at 3.57 to 3.96 Å", "Au3": "2 Au at 2.92 Å (117° apart) and 7 Cs at 3.63 to 3.86 Å", "Tl": "4 Au (1 at 2.92, 2 at 3.05 and 1 at 3.17 Å), 2 Tl at 3.78 Å and 6 Cs at 3.81 to 4.09 Å"}, "lowest_mixture_of_other_formulas": [{"formula": "CsAu", "space_group": "Cmcm", "share_of_atoms": 0.496, "formation_energy_eV_per_atom": -0.366, "structure_is_from": "Alexandria"}, {"formula": "Cs2Au3Tl", "space_group": "Pmma", "share_of_atoms": 0.361, "formation_energy_eV_per_atom": -0.337, "structure_is_by_analogy": true}, {"formula": "Cs8Tl11", "space_group": "R-3c", "share_of_atoms": 0.143, "formation_energy_eV_per_atom": -0.219, "structure_is_by_analogy": true}], "energy_above_that_mixture_meV_per_atom": 30}, "notes_on_the_results": {"notes": ["DFT reaches this structure both by itself and after a learned potential has taken the relaxation's first steps. No distortion of lower symmetry was looked for, except any that an order of spins or orbitals brings, so the crystal may be unstable against one.", "The CsAu in the mixture lies 6 meV per atom below a measured form, which is in space group Pm-3m (COD 1517937).", "The relaxed crystal is itself among the listed phases, one from Alexandria.", "No lower state came from starting with parallel spins.", "It has no gap, as the valence and conduction bands overlap, by at least 0.32 eV.", "With spin–orbit coupling it has no gap, as the valence and conduction bands overlap by at least 0.12 eV. Without it there is none, as they overlap by at least 0.32 eV. The two overlaps come from different k-points, so a change in them needn't all be the coupling's."]}, "run_times": {"relaxation_and_ground_state": ["The learned potential PET-MAD, first guess at the structure, which DFT may not use (14 atoms): 19 s on 4 vCPUs (AMD EPYC).", "Our DFT code, r²SCAN single point, 2 runs (14 atoms, 25 k-points, spin-polarised): 39 s each on 4 vCPUs (Intel Xeon).", "Our DFT code, r²SCAN single point, 3 runs (14 atoms, 80 k-points, light settings): from 11 s to 31 s (spin-polarised) on 16 vCPUs (Intel Xeon), summing to 62 s.", "Our DFT code, r²SCAN relaxation, 3 runs (14 atoms): from 14 s (36 k-points, 5 steps) to 55 s (200 k-points, 4 steps) on 16 vCPUs (Intel Xeon), summing to 2.0 min.", "Our DFT code, r²SCAN single point with band energies, 3 runs (14 atoms, 108 k-points): from 20 s (bands at 24 k-points) to 27 s (bands at 27 k-points) on 16 vCPUs, summing to 70 s.", "Our DFT code, r²SCAN single point with density of states (14 atoms, 54 k-points, 432-point k-mesh for the density of states): 33 s on 16 vCPUs (Intel Xeon).", "Our DFT code, r²SCAN+SOC single point with density of states (14 atoms, 54 k-points, 432-point k-mesh for the density of states): 1.9 min on 16 vCPUs (Intel Xeon).", "Our DFT code, r²SCAN+SOC single point with band energies (14 atoms, 54 k-points, bands at 13 k-points): 21 s on 16 vCPUs (AMD EPYC).", "Together these used 2.0 vCPU-hours."]}}